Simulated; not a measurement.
{"material": "amorphous Zr₆₄Pt₂₃W₈Cu₅", "family": "amorphous metals", "design": {"base": "Zr", "second": "Cu", "second_percent": 5, "third": "Pt", "third_percent": 23, "fourth": "W", "fourth_percent": 8}, "nominal_atomic_percent": {"Cu": 5.0, "Pt": 23.0, "W": 8.0, "Zr": 64.0}, "method": "One cell of this glass, which learned potentials quenched from the melt and DFT then relaxed. One cell's values scatter about the glass's. So fast a quench leaves more disorder than a real glass has, and the composition may really crystallise or unmix. VASP then calculated the cells in r²SCAN at one k-point, without spin. A cell counts as relaxed if no force is over 0.15 eV/Å. For the moduli, our DFT code relaxed the atoms of this cell further, to a tolerance of 0.01 eV/Å, in r²SCAN at one k-point, at VASP's volume and with spin treated as in VASP. No atom moved by more than 0.08 Å. Our DFT code then relaxed the atoms again under each of six strains, at ±1%. A cell gives no moduli if an atom then moves by over 0.15 Å. One k-point is coarse for a metal, so a finer mesh could move the moduli either way. The moduli are Voigt's averages, an upper bound. Neighbours are counted within the mean of their solid-angle shells, and their means are over the atoms. The mean bond length averages each kind of bond's median. The formation energy is from the elements' crystals and molecules, whose runs had their own cutoff and k-meshes, with no correction.", "check_against_measurements": {"summary": "Against measurements on amorphous metals, this method's mean error, and its root-mean-square error in a change, were: density 3% high and 9% (31 cases); Young's modulus 9% low and 17% (58 cases, and 2 with no value). Over amorphous materials of all sorts, they were 1% high and 2% for 50 bond lengths, and 1% high and 13% for 53 coordination numbers. No formation energy or thermal conductivity was compared. Magnetisations were compared almost only for alloys rich in Fe, Co and Ni. The spins start parallel, so a dilute alloy can keep a moment here and really be no ferromagnet, as Co₄₅Y₅₅ did, with 0.12 T. Moduli for which DFT relaxed the atoms under strain, as here, weren't compared with measurements. In those that were, a learned potential proposed how the atoms shift, which relaxes them less fully, and so gives stiffer values. So this record's method is probably further below measured moduli, on average, than that comparison shows.", "properties": {"density": {"bar": "missed, with an error in a change of 9%, against a bar of 5.5% and 80% for predicting no change", "least_change_taken_as_resolved": "10%"}, "Young's modulus": {"bar": "unchecked", "least_change_taken_as_resolved": "22%"}}}, "atoms_in_the_cell": {"Cu": 6, "Pt": 23, "W": 8, "Zr": 65}, "density_g_per_cm3": 9.831, "youngs_modulus_gpa": 72.84, "mean_coordination": 12.176, "mean_bond_length_angstrom": 3.063, "formation_energy_ev_per_atom": -0.416, "bulk_modulus_gpa": 123.467, "shear_modulus_gpa": 25.983, "failures": [], "structure_from_the_learned_potential": {"cubic_cell_side_angstrom": 12.775, "positions_angstrom": {"Cu": [[9.501, 8.726, 0.826], [1.991, 11.806, 8.97], [1.761, 2.718, 5.012], [11.322, 4.146, 5.666], [12.02, 9.416, 4.252], [0.318, 8.891, 11.408]], "Pt": [[4.085, 8.591, 5.202], [5.365, 10.08, 9.667], [3.486, 0.959, 8.054], [10.686, 9.677, 8.286], [8.066, 8.264, 6.425], [7.9, 12.556, 6.18], [10.412, 1.673, 1.457], [10.939, 5.229, 8.047], [6.221, 2.023, 10.226], [0.003, 2.762, 7.197], [0.952, 6.4, 1.804], [10.48, 6.334, 1.666], [6.074, 12.166, 2.985], [11.671, 10.653, 12.719], [10.128, 10.467, 2.777], [4.491, 3.385, 4.785], [9.188, 6.766, 11.8], [1.812, 6.674, 10.861], [5.287, 8.028, 0.916], [7.045, 6.57, 9.9], [2.002, 10.528, 1.682], [1.798, 5.028, 4.053], [5.316, 5.126, 8.268]], "W": [[1.673, 0.726, 3.293], [2.053, 8.108, 7.134], [4.758, 5.098, 0.316], [11.904, 3.308, 11.73], [2.81, 6.218, 8.529], [9.543, 11.927, 10.401], [10.128, 4.701, 10.498], [11.927, 11.933, 4.75]], "Zr": [[1.541, 7.872, 4.326], [3.829, 0.071, 10.679], [10.374, 9.131, 11.02], [3.867, 5.926, 5.88], [6.751, 4.639, 5.49], [2.661, 9.282, 9.742], [12.034, 6.172, 12.162], [6.77, 1.647, 4.443], [3.831, 6.237, 2.598], [8.837, 1.924, 11.365], [9.477, 10.355, 5.507], [4.661, 7.055, 11.046], [9.267, 7.3, 8.753], [9.515, 7.913, 3.571], [9.506, 4.089, 0.519], [1.17, 0.398, 6.575], [3.796, 3.814, 10.215], [9.192, 11.626, 0.39], [7.384, 8.962, 11.485], [6.87, 12.225, 11.129], [12.332, 11.297, 9.641], [7.449, 1.305, 1.399], [0.519, 4.47, 9.602], [8.281, 0.86, 8.589], [6.883, 4.472, 11.647], [4.757, 2.34, 12.65], [9.206, 2.643, 6.235], [1.802, 11.001, 4.321], [6.215, 3.955, 2.249], [3.83, 12.722, 1.631], [5.651, 12.207, 8.015], [12.028, 1.927, 4.374], [0.245, 10.218, 6.849], [7.562, 6.644, 1.31], [1.496, 11.441, 11.998], [9.28, 5.823, 5.899], [10.983, 2.258, 9.131], [12.475, 3.618, 1.723], [3.926, 0.606, 4.976], [6.163, 10.66, 5.294], [1.221, 1.544, 9.955], [2.06, 4.695, 12.677], [5.752, 2.532, 7.549], [3.069, 3.013, 2.489], [10.813, 12.686, 7.039], [9.452, 0.295, 3.674], [8.076, 10.361, 8.53], [0.744, 5.557, 6.606], [12.341, 12.298, 2.093], [11.605, 0.578, 11.957], [1.572, 1.588, 0.276], [4.611, 10.268, 12.295], [12.682, 7.593, 9.031], [5.594, 7.979, 7.854], [11.408, 7.762, 6.185], [3.437, 10.65, 6.949], [11.89, 5.88, 3.856], [4.286, 9.664, 2.789], [7.345, 9.885, 2.181], [2.708, 3.372, 7.358], [6.454, 7.572, 4.32], [8.085, 4.166, 8.666], [2.355, 8.162, 0.316], [12.283, 8.706, 1.73], [9.135, 3.772, 3.449]]}}, "structure_relaxed_by_dft": {"cubic_cell_side_angstrom": 12.749, "positions_angstrom": {"Cu": [[9.584, 8.711, 0.84], [1.915, 11.855, 8.958], [1.811, 2.672, 4.989], [11.194, 4.001, 5.706], [12.043, 9.446, 4.317], [0.306, 8.921, 11.388]], "Pt": [[4.05, 8.579, 5.238], [5.316, 10.065, 9.763], [3.559, 0.989, 8.079], [10.588, 9.791, 8.14], [8.191, 8.357, 6.277], [7.657, 12.695, 6.042], [10.253, 1.663, 1.524], [10.948, 5.263, 7.961], [6.102, 1.975, 9.986], [0.038, 2.781, 7.196], [0.967, 6.36, 1.843], [10.517, 6.333, 1.743], [6.193, 12.081, 3.028], [11.55, 10.652, 12.695], [10.155, 10.455, 2.783], [4.41, 3.409, 4.702], [9.195, 6.718, 11.834], [1.721, 6.739, 10.821], [5.314, 7.944, 0.906], [6.955, 6.528, 9.761], [2.0, 10.454, 1.761], [1.815, 4.95, 4.072], [5.374, 5.069, 8.086]], "W": [[1.738, 0.67, 3.403], [1.976, 8.082, 7.096], [4.701, 4.976, 0.232], [11.964, 3.353, 11.643], [2.821, 6.25, 8.529], [9.525, 11.913, 10.396], [10.122, 4.779, 10.431], [11.899, 11.961, 4.723]], "Zr": [[1.509, 7.782, 4.3], [3.787, 0.029, 10.644], [10.26, 9.143, 10.934], [3.823, 5.914, 5.858], [6.707, 4.646, 5.36], [2.603, 9.293, 9.737], [12.061, 6.286, 12.191], [6.665, 1.814, 4.212], [3.825, 6.192, 2.575], [8.692, 1.908, 11.291], [9.488, 10.533, 5.589], [4.598, 7.03, 11.003], [9.171, 7.312, 8.752], [9.565, 7.948, 3.651], [9.582, 4.058, 0.449], [1.271, 0.432, 6.559], [3.899, 3.836, 10.148], [9.095, 11.589, 0.409], [7.304, 8.776, 11.563], [6.837, 12.161, 11.124], [12.289, 11.222, 9.739], [7.46, 1.248, 1.312], [0.543, 4.519, 9.571], [8.307, 0.78, 8.513], [6.923, 4.522, 11.636], [4.887, 2.197, 12.531], [9.031, 2.597, 6.133], [1.841, 10.892, 4.411], [6.217, 4.028, 2.162], [3.891, 12.623, 1.706], [5.677, 12.163, 7.989], [12.035, 1.943, 4.277], [0.26, 10.283, 6.979], [7.663, 6.616, 1.422], [1.451, 11.413, 12.094], [9.224, 5.821, 5.955], [10.899, 2.321, 9.094], [12.537, 3.653, 1.674], [4.06, 0.492, 4.988], [6.188, 10.481, 5.301], [1.169, 1.612, 9.955], [2.046, 4.645, 12.57], [5.857, 2.488, 7.301], [3.124, 2.94, 2.417], [10.924, 0.016, 7.114], [9.345, 0.289, 3.669], [7.925, 10.222, 8.668], [0.753, 5.523, 6.598], [12.337, 12.294, 2.065], [11.506, 0.65, 12.021], [1.607, 1.552, 0.28], [4.598, 10.277, 12.359], [12.56, 7.6, 9.041], [5.33, 7.978, 7.907], [11.419, 7.804, 6.213], [3.436, 10.611, 7.009], [11.852, 5.771, 3.921], [4.332, 9.581, 2.828], [7.36, 9.774, 2.217], [2.751, 3.36, 7.332], [6.416, 7.498, 4.283], [8.086, 4.048, 8.655], [2.372, 8.101, 0.336], [12.342, 8.776, 1.776], [9.133, 3.899, 3.382]]}}, "run_times": ["tight r²SCAN relaxation in our DFT code, 6 runs (98 to 102 atoms): 57 to 334 s each on 16 vCPUs (AMD EPYC, Intel Xeon).", "r²SCAN relaxations in our DFT code at a strain of each sign, 30 runs (98 to 102 atoms): 122 to 523 s each on 16 vCPUs (AMD EPYC, Intel Xeon)."]}